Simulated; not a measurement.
{"series": "Permittivity and gap: perovskite SrHfO₃ with 1 M for Sr and 1 K for Sr in 8 formula units, in the lowest arrangement found, stress-free", "what_changes": "M", "about": "These values are gathered from the members' own records, and the series may have further members that aren't given here. A pair of members is compared in the methods that have both. The methods disagree on it if two put it in opposite orders, each by more than any stated margin, and it's otherwise too close to tell if one is within that margin. Signs are counted likewise. A percentage is null where the mean size is within the margin. Agreement between methods doesn't show that they're right.", "quantities": [{"quantity": "1000 over the mean static permittivity", "methods_and_checks": ["DFT in VASP at 0 K, in small ordered cells, from structures that the learned potential PET-MAD proposed. Each functional has its own relaxations. A ferroelectric cell's permittivity is that of one frozen domain. So a dopant or strain that makes it more polar can lower it here, and yet raise it at room temperature, by bringing the Curie point nearer. No such permittivity has a check against measurements. Of the checks against measurements that bear on such cells, r²SCAN+rVV10 passed 2 and missed 1, as the members' records say. It missed the check of changes with doping and alloying. A doped cell is one arrangement in one shape of cell, either of which can decide the sign of a change."], "members": [{"member": "Bi", "note": "By formal charges, its ions' shifts give a polarisation in µC/cm² of 6.3 in r²SCAN+rVV10, 6 in PBEsol and 5.5 in the LDA. Its own record lists a doubt.", "r²SCAN+rVV10": 26.2, "PBEsol": 23.4, "LDA": 26.5}, {"member": "La", "note": "By formal charges, its ions' shifts give a polarisation in µC/cm² of 3.5 in r²SCAN+rVV10, 4.2 in PBEsol and 4.3 in the LDA.", "r²SCAN+rVV10": 36.6, "PBEsol": 33.8, "LDA": 36.2}], "agreement": {"margin": 0.5, "all methods": {"on_each_member's_sign": {"agree": 2, "disagree": 0}, "on_each_pair's_order": {"agree": 1, "disagree": 0}}, "PBEsol against r²SCAN+rVV10": {"on_each_member's_sign": {"agree": 2, "disagree": 0}, "on_each_pair's_order": {"agree": 1, "disagree": 0}, "mean_difference": -2.8, "mean_absolute_difference_as_percent_of_the_mean_size": 8.9, "mean_absolute_difference_in_changes_between_members_as_percent_of_their_mean_size": 0.0}, "LDA against r²SCAN+rVV10": {"on_each_member's_sign": {"agree": 2, "disagree": 0}, "on_each_pair's_order": {"agree": 1, "disagree": 0}, "mean_difference": -0.05, "mean_absolute_difference_as_percent_of_the_mean_size": 1.1, "mean_absolute_difference_in_changes_between_members_as_percent_of_their_mean_size": 6.7}}}, {"quantity": "the permittivity between fields of ±1 MV/cm along the most polarisable axis", "methods_and_checks": ["DFT in VASP at 0 K, in small ordered cells, from structures that the learned potential PET-MAD proposed. Each functional has its own relaxations. For such cells it has no check against measurements. A doped cell is one arrangement in one shape of cell, either of which can decide the sign of a change."], "members": [{"member": "Bi", "note": "Its own record lists a doubt.", "r²SCAN+rVV10": 36.0, "PBEsol": 92.1, "LDA": 48.5}, {"member": "La", "r²SCAN+rVV10": 28.7, "PBEsol": 31.1, "LDA": 29.0}], "agreement": {"margin": 1.1, "all methods": {"on_each_member's_sign": {"agree": 2, "disagree": 0}, "on_each_pair's_order": {"agree": 1, "disagree": 0}}, "PBEsol against r²SCAN+rVV10": {"on_each_member's_sign": {"agree": 2, "disagree": 0}, "on_each_pair's_order": {"agree": 1, "disagree": 0}, "mean_difference": 29.2, "mean_absolute_difference_as_percent_of_the_mean_size": 90.4, "mean_absolute_difference_in_changes_between_members_as_percent_of_their_mean_size": 735.6}, "LDA against r²SCAN+rVV10": {"on_each_member's_sign": {"agree": 2, "disagree": 0}, "on_each_pair's_order": {"agree": 1, "disagree": 0}, "mean_difference": 6.4, "mean_absolute_difference_as_percent_of_the_mean_size": 19.8, "mean_absolute_difference_in_changes_between_members_as_percent_of_their_mean_size": 167.1}}}, {"quantity": "the gap, in eV", "methods_and_checks": ["DFT in VASP at 0 K, in small ordered cells, from structures that the learned potential PET-MAD proposed. Each functional has its own relaxations, but for the hybrids and any G₀W₀, which are on the r²SCAN+rVV10 structures. Of the checks against measurements that bear on such cells, HSE06 passed 1 and missed none, as the members' records say. A doped cell is one arrangement in one shape of cell, either of which can decide the sign of a change."], "members": [{"member": "Bi", "note": "Its own record lists a doubt.", "r²SCAN+rVV10": 4.69, "PBEsol": 4.08, "LDA": 4.01, "HSE06": 5.64, "dielectric-dependent hybrid": 6.09}, {"member": "La", "r²SCAN+rVV10": 4.76, "PBEsol": 4.18, "LDA": 4.16, "HSE06": 5.86, "dielectric-dependent hybrid": 6.36}], "agreement": {"margin": 0.02, "all methods": {"on_each_member's_sign": {"agree": 2, "disagree": 0}, "on_each_pair's_order": {"agree": 1, "disagree": 0}}, "PBEsol against r²SCAN+rVV10": {"on_each_member's_sign": {"agree": 2, "disagree": 0}, "on_each_pair's_order": {"agree": 1, "disagree": 0}, "mean_difference": -0.595, "mean_absolute_difference_as_percent_of_the_mean_size": 12.6, "mean_absolute_difference_in_changes_between_members_as_percent_of_their_mean_size": 42.9}, "LDA against r²SCAN+rVV10": {"on_each_member's_sign": {"agree": 2, "disagree": 0}, "on_each_pair's_order": {"agree": 1, "disagree": 0}, "mean_difference": -0.64, "mean_absolute_difference_as_percent_of_the_mean_size": 13.5, "mean_absolute_difference_in_changes_between_members_as_percent_of_their_mean_size": 114.3}, "HSE06 against r²SCAN+rVV10": {"on_each_member's_sign": {"agree": 2, "disagree": 0}, "on_each_pair's_order": {"agree": 1, "disagree": 0}, "mean_difference": 1.02, "mean_absolute_difference_as_percent_of_the_mean_size": 21.7, "mean_absolute_difference_in_changes_between_members_as_percent_of_their_mean_size": 214.3}, "dielectric-dependent hybrid against r²SCAN+rVV10": {"on_each_member's_sign": {"agree": 2, "disagree": 0}, "on_each_pair's_order": {"agree": 1, "disagree": 0}, "mean_difference": 1.5, "mean_absolute_difference_as_percent_of_the_mean_size": 31.7, "mean_absolute_difference_in_changes_between_members_as_percent_of_their_mean_size": 285.7}}}]}